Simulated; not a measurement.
{"formula": "Ba2YSnO6", "space_group": "Fm-3m", "property": "magnetic ordering temperature, exchange couplings and magnons", "method": {"name": "r²SCAN linear response, with a classical Monte Carlo", "program": "The DFT code and UppASD 6.0.2"}, "notes": ["These values belong to the calculated collinear order, which may well not be the real one, and another order would have others.", "The spins are turned slightly, with all the electrons free to relax, and the energy is mapped on E = −Σ J e·e over pairs of unit vectors, so a positive J favours parallel spins.", "The Curie–Weiss temperature is much rougher than an ordering temperature, and can have the wrong sign where couplings compete.", "A coupling's neighbours are the number of such pairs that an atom of its first site has, on average.", "The values leave out spin–orbit coupling.", "The remaining notes are on the crystal's structure and ground state.", "r²SCAN can give a metal moments that are too large, or that the real one lacks, and can choose the wrong order."], "caution": "Some of these results are doubtful; see the notes after them.", "structure": {"cell": {"a": 8.544}, "sites": [["Ba", "8c", 0.25, 0.25, 0.25], ["Y", "4a", 0, 0, 0], ["Sn", "4b", 0.5, 0.5, 0.5], ["O", "24e", 0.2596, 0, 0]], "relaxed_in": "r²SCAN", "starting_structure": "a calculated one from the Open Quantum Materials Database"}, "values": {"curie_temperature_K": 114, "mean_field_temperature_K": 155, "curie_weiss_temperature_K": 155, "model_keeps_the_order": true, "magnon_bandwidth_meV": 696, "spin_wave_stiffness_meV_Å2": 708, "exchange_stiffness_pJ_per_m": 1.8, "mean_spins_with_what_they_induce_μB": {"O": 0.17}, "chief_couplings": [{"pair": "O–O", "distance_Å": 2.9, "neighbours": 4, "J_meV": 3.86}, {"pair": "O–O", "distance_Å": 3.14, "neighbours": 4, "J_meV": 3.55}, {"pair": "O–O", "distance_Å": 4.11, "neighbours": 1, "J_meV": 6.14}, {"pair": "O–O", "distance_Å": 4.27, "neighbours": 4, "J_meV": 1.86}, {"pair": "O–O", "distance_Å": 5.23, "neighbours": 16, "J_meV": -0.85}, {"pair": "O–O", "distance_Å": 6.04, "neighbours": 8, "J_meV": 1.23}, {"pair": "O–O", "distance_Å": 6.04, "neighbours": 4, "J_meV": 0.19}]}, "ground_state": {"method": "r²SCAN", "program": "dft", "energy_above_hull_meV_per_atom": 59, "magnetic_order": "ferromagnetic"}, "notes_on_the_results": {"notes": ["No d or f shell in it has a moment of over 0.25 μB, so the model takes the atoms with the largest moments for its spins. Such moments needn't act as rigid spins, so its temperatures may be far off.", "An oxide or a halide without a gap is often a false metal, whose couplings can be far from the real crystal's.", "In this calculation it is a metal.", "All of one atom's couplings add up to: O +40.0 meV. The model fades them out between 12 and 24 Å, and each sum is of the faded ones, though the chief couplings are given whole.", "In the model this order is stable against every small turn, so no spiral, canting or other order lies lower.", "Moments this small change their size as they turn, which the model leaves out, so the temperatures may be wrong by a factor of two or more. Couplings that oppose this order cancel 34% of those that favour it. The Monte Carlo's figure is sensitive to errors in that share.", "The magnons are from linear spin-wave theory without anisotropy. The higher magnons would be broadened by the electrons' spin flips. The model holds these small moments at a fixed size, so its magnons may be far off.", "The response is on a k-mesh of 512 points, with a smearing of 0.1 eV.", "A metal's distant couplings converge slowly. In our test on 142 metals of up to 16 atoms, by the force theorem, a k-mesh 1.5 times as fine, with the couplings faded out by 36 Å, changed the mean-field temperature by a median 1%. It changed those stiffnesses and magnon speeds that we would give as values by a median 3%, and one in ten by over 14%, and it reversed the order's stability against small turns in 9 of the metals.", "The remaining notes are on the crystal's structure and ground state.", "The crystal's carriers and moments are those of holes in its anions' p bands. A functional without exact exchange spreads such holes too far, and so can a hybrid on the same symmetric structure. A real crystal would probably trap them, on single anions or in bonds between two, and not be a magnetic metal."]}, "run_times": {"this_property": ["r²SCAN single point (10 atoms, 5×5×5 k-mesh, spin-polarised, light settings): 7 s on 4 vCPUs (AMD EPYC).", "r²SCAN single point with exchange couplings (10 atoms, 8×8×8 k-mesh, spin-polarised): 9.9 min on 4 vCPUs (Intel Xeon).", "UppASD, classical Heisenberg Monte Carlo temperature scan with the model's ground state and spin waves (6 spins and 6,678 couplings per cell, supercells of some thousands of spins): 5.5 min on 4 vCPUs (Intel Xeon).", "Together these used 62 vCPU-minutes."]}}